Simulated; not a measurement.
{"formula": "K2Hg(CN)4", "space_group": "Fd-3m", "property": "relaxed structure and ground state", "method": {"name": "revPBE", "program": "dft", "in_general": "The crystal is relaxed with density functional theory in a plane-wave PAW code, using revPBE, a GGA functional, with spin. DFT starts from a learned potential's guess (PET-MAD or PET-OMat) where that lies near the starting structure, and from the starting structure too where the guess goes far. A few collinear magnetic orders are tried wherever a moment survives, and the relaxation keeps the starting symmetry unless such an order lowers it. All this is at 0 K, for perfectly ordered crystals, without zero-point energy, spin–orbit coupling, a Hubbard U or long-range dispersion forces."}, "structure": {"origin_choice": 2, "cell": {"a": 13.304}, "sites": [["K", "16c", 0, 0, 0], ["Hg", "8b", 0.375, 0.375, 0.375], ["C", "32e", 0.2785, 0.2785, 0.2785], ["N", "32e", 0.2276, 0.2276, 0.2276]], "relaxed_in": "revPBE", "starting_structure": "a calculated one from the Materials Project", "before_relaxation": {"space_group": "Fd-3m", "origin_choice": 2, "cell": {"a": 13.026}, "sites": [["K", "16c", 0, 0, 0], ["Hg", "8b", 0.375, 0.375, 0.375], ["C", "32e", 0.2771, 0.2771, 0.2771], ["N", "32e", 0.2251, 0.2251, 0.2251]]}}, "values": {"volume_Å3_per_atom": 26.76, "density_g_per_cm3": 2.16, "formation_energy_eV_per_atom": 0.046, "band_gap_eV": 5.96, "least_direct_gap_eV": 6.03, "magnetic_order": "none"}, "notes_on_the_results": {"notes": ["Relaxed K₂Hg(CN)₄: space group Fd-3m, 22 atoms in the primitive cell, 26.76 Å³ per atom, 2.16 g/cm³", "Neighbours: K has 6 N at 3.06 Å [KN₆ octahedron, angles 78 to 102°]. Hg has 4 C at 2.22 Å [HgC₄ tetrahedron]. C has 1 N at 1.17 Å and 1 Hg at 2.22 Å (N–C–Hg 180°). N has 1 C at 1.17 Å and 3 K at 3.06 Å.", "Formation energy: 0.046 eV per atom, from bcc K (space group Im-3m), fcc Hg (space group Fm-3m; revPBE puts this form 1 meV per atom lower than α-Hg), graphite (space group P6_3/mmc) and N₂ molecules.", "Magnetism: no moments survive from a start with parallel spins.", "Band gap (revPBE): 5.96 eV, indirect, from X to Γ. The least direct gap is 6.03 eV, at Γ."]}, "run_times": {"this_calculation": ["The learned potential PET-MAD, first guess at the structure, which DFT may not use (22 atoms): 12 s on 4 vCPUs (Intel Xeon).", "revPBE single point, 2 runs (22 atoms): 8 s (4×4×4 k-mesh) and 9 s (16 k-points, spin-polarised) on 4 vCPUs (AMD EPYC).", "revPBE relaxation (22 atoms, 16 k-points, 6 steps): 13 s on 4 vCPUs (AMD EPYC).", "revPBE single point with band energies, 2 runs (22 atoms, 16 k-points): 10 s (bands at 18 k-points) and 14 s (bands at 22 k-points) on 4 vCPUs (AMD EPYC).", "Together these used 4.4 vCPU-minutes."]}}